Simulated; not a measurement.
{"formula": "ScPTe", "space_group": "Pmmn", "property": "band gap", "method": {"name": "HSE06, without phonons or spin–orbit coupling, but for the values that name the coupling", "program": "dft", "known_error": "In our tests HSE06 closed several narrow gaps, of up to 0.3 eV, and an optical one of 0.75 eV. A zero can also be false where the real crystal has a lower symmetry."}, "notes": ["The calculation keeps the crystal's symmetry, so it could miss a gap that needs orbitals or charges to order, or atoms to pair."], "caution": "The crystal's structure or ground state is in some doubt; see the notes after the results.", "values": {"band_gap_eV": 0.0, "band_gap_with_spin_orbit_eV": 0.0}, "structure": {"origin_choice": 2, "cell": {"a": 3.539, "b": 3.722, "c": 10.261}, "sites": [["Sc", "2a", 0.25, 0.25, 0.2006], ["P", "2b", 0.25, 0.75, 0.0008], ["Te", "2a", 0.25, 0.25, 0.6578]], "relaxed_in": "r²SCAN+rVV10", "starting_structure": "a calculated one from the Alexandria database"}, "ground_state": {"method": "r²SCAN+rVV10", "program": "dft", "energy_above_hull_meV_per_atom": 78, "band_gap_eV": 0.0, "band_gap_with_spin_orbit_eV": 0.0, "magnetic_order": "none"}, "notes_on_the_results": {"notes": ["When HSE06 is made self-consistent with spin–orbit coupling, there is still no gap.", "The remaining notes are on the crystal's structure and ground state.", "The crystal's relaxation began in space group P2_1/m with 6 atoms in the primitive cell, and ended within 0.03 Å of the higher symmetry of space group Pmmn.", "Started from a learned potential's guess instead, DFT relaxes the crystal into another form, with space group P2_1/m and 22.49 Å³ per atom, which is 13 meV per atom lower, and which the energy above the hull doesn't count."]}, "run_times": {"this_property": ["HSE06 single point with band energies (6 atoms, 112 k-points, bands at 9 k-points): 17 s on 16 vCPUs (AMD EPYC).", "r²SCAN+SOC single point with band energies (6 atoms, 196 k-points, with a search for the band edges over many further k-points): 17 s on 16 vCPUs (AMD EPYC).", "HSE06+SOC single point with band energies (6 atoms, 112 k-points, bands at 2 k-points): 1.8 min on 16 vCPUs (AMD EPYC).", "r²SCAN single point, 2 runs (6 atoms): 8 s (72 k-points) and 23 s (660 k-points) on 4 vCPUs (AMD EPYC).", "r²SCAN single point with band energies (6 atoms, 324 k-points, bands at 456 k-points): 10 s on 16 vCPUs (AMD EPYC).", "Together these used 43 vCPU-minutes."]}}